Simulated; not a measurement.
{"material": "amorphous WO₃", "defect": "holes trapped by the film itself, singly and as a closed-shell pair", "method": "These results are calculated by density functional theory, in the hybrid HSE06 unless a key names another functional. The film is modelled by 6 periodic cells, with no surface, which were chosen from 7 for a low energy and a wide gap. First the learned potential PET-MAD-S 1.6 quenched them from the melt at about 70 K/ps, with springs to keep hot anions from pairing. r²SCAN then aged each by keeping whichever of over 100 local disturbances lowered it, and r²SCAN+rVV10 relaxed it to zero stress. Plain r²SCAN then relaxed its atoms once more. Each site is one cell, with the deepest trap that was found in it at each charge. A pair can lie elsewhere than a single carrier, or switch several bonds, so U needn't be one trap's. Our plane-wave PAW DFT code relaxed each charge at fixed volume and spin, first in r²SCAN (500 eV) from distorted starts and from the neighbouring charges' structures, and then in HSE06 (450 eV) from the best of those, at Γ. Spin–orbit coupling and zero-point motion are left out. Charged cells have Kumagai and Oba's correction, and vertical levels that of Gake et al., both in our own code, with the film's dielectric constants from perturbation theory in r²SCAN, at Γ in one to three of its cells.", "known_error": "In our tests, mostly on vacancies, H and main-group guests in oxides and nitrides, a site's thermodynamic level in HSE06 moved by 0.05 eV in VASP at the same structures (root mean square), by 0.2 in a cell four times as large, and by 0.2 with 60% more starts, which moved a mean of six sites by 0.1. Most hardly moved, and a few by 1 eV or more. Those starts moved HSE06's vertical levels by 0.4 eV, and formation energies in both HSE06 and r²SCAN by 0.2, apart from two sites in Si₃N₄. Where we compared them, HSE06's gaps of such cells lay from about 1.5 eV under measured ones (SiO₂ and AlN) to about 1 over (Nb₂O₅), so whether a level near an edge is in a real film's gap isn't settled.", "check_against_measurements": "In HSE06, eleven vertical levels in amorphous oxides were 0.9 eV from measured absorption, photoemission and detrapping energies (root mean square), which misses our bar of 0.6, though an absorption also has the attraction that these leave out. The error in a change was 1.2 eV, against 2.1 for predicting none. HSE06's thermodynamic levels in two silicate glasses failed against redox potentials in melts: under 80% of pairs were in order, and changes were worse than predicting none. A melt compensates each charge and these cells don't, and the errors follow the defect's charge, by about 1 eV for each unit.", "definitions": "A level is the Fermi level at which two relaxed charges are equal in energy, whatever barrier lies between them. A vertical level keeps the atoms of its first charge, and has no attraction between electron and hole. Each method's edges are its own highest filled and lowest empty levels of the same cell with nothing added. They can be tail states, and they and the film's own traps can lie on the miscoordinated atoms that a fast quench leaves. U is the level at which a charge gains an electron less that at which it loses one. A carrier counts as spread if under about half of it lies in a sphere of 15 atoms' volume. So small a cell can't hold a shallow, hydrogen-like state. A state with no unpaired electron is spin-restricted. Each method has its own state of each charge, which is the lowest that it found, except that one with a spread carrier has to be 0.7 eV lower to count. Charges that weren't tried can be lower, as the film itself can trap further carriers. A bond is any contact within 0.45 Å of the covalent radii's sum that no third atom bridges at over 80°. An atom's spin or share is that in its Voronoi cell.", "charges_tried": ["+2", "+1", "0"], "site": "6 of 6", "the_host_cells_atoms_by_number_of_bonds_in_r2scan": {"O": {"1": 21, "2": 57, "3": 3}, "W": {"4": 4, "5": 10, "6": 13}}, "structure_before_relaxing_made_from_the_r2scan_host": {"lattice_angstrom": [[12.818, -0.626, 0.386], [-0.634, 13.418, -0.146], [0.397, -0.143, 13.068]], "positions_angstrom": {"O1": [1.51, 5.16, 4.54], "O2": [4.55, 10.48, 3.05], "O3": [9.74, 9.79, 2.03], "O4": [10.99, 12.22, 1.37], "O5": [0.11, 6.34, 6.6], "O6": [12.67, 10.28, 1.4], "O7": [3.08, 13.55, 7.87], "O8": [0.74, 8.16, 2.77], "O9": [7.07, 10.0, 2.17], "O10": [9.64, 12.09, 12.38], "O11": [1.46, 9.26, 10.87], "O12": [0.06, 8.62, 5.39], "O13": [5.07, 10.85, 0.42], "O14": [7.03, 4.53, 1.47], "O15": [9.37, 3.43, 2.21], "O16": [4.3, 1.3, 5.7], "O17": [1.73, 8.74, 7.62], "O18": [1.25, 0.39, 7.02], "O19": [3.68, 3.66, 4.48], "O20": [5.0, 13.12, 2.47], "O21": [11.99, 0.79, 12.95], "O22": [4.02, 8.7, 11.58], "O23": [7.78, 6.25, 3.57], "O24": [12.68, 12.21, 3.57], "O25": [4.4, 11.35, 11.08], "O26": [12.05, 1.22, 8.35], "O27": [1.98, 10.83, 3.9], "O28": [2.11, 11.34, 6.67], "O29": [3.83, 9.26, 5.94], "O30": [6.47, 2.17, 0.2], "O31": [-1.19, 9.17, 7.66], "O32": [0.16, 3.59, 6.24], "O33": [1.64, 0.34, 9.79], "O34": [12.13, 8.07, 13.01], "O35": [10.97, 7.43, 2.47], "O36": [5.68, 8.25, 3.86], "O37": [4.65, 11.35, 7.49], "O38": [1.65, 1.95, 4.9], "O39": [4.26, 2.11, 2.54], "O40": [10.07, 9.41, 12.48], "O41": [11.84, 9.55, 3.78], "O42": [2.25, 11.33, 9.26], "O43": [6.48, 0.33, 7.08], "O44": [8.61, 3.79, -0.59], "O45": [3.12, 0.14, 3.64], "O46": [8.27, 9.63, 4.52], "O47": [7.62, 7.46, 6.26], "O48": [11.5, 10.67, 6.2], "O49": [10.76, 1.0, 2.56], "O50": [3.85, 9.32, 8.99], "O51": [3.88, 8.53, 1.45], "O52": [2.83, 11.77, 1.5], "O53": [11.77, -0.79, 10.61], "O54": [11.85, 0.47, 5.69], "O55": [2.2, 6.17, 1.03], "O56": [5.01, 5.5, 3.34], "O57": [4.21, 12.28, 4.95], "O58": [10.28, 10.19, 9.89], "O59": [10.66, 4.45, 6.4], "O60": [8.38, 12.39, 1.83], "O61": [3.65, 6.07, 6.01], "O62": [10.01, 11.61, 3.8], "O63": [8.9, 14.14, 9.65], "O64": [2.97, 7.12, 3.47], "O65": [6.19, 7.43, 1.42], "O66": [2.41, 10.97, 12.31], "O67": [12.0, 5.85, 4.47], "O68": [-0.27, 11.7, 8.21], "O69": [11.75, 3.27, 4.19], "O70": [9.22, 2.01, 4.72], "O71": [12.84, 6.61, 9.52], "O72": [7.07, 1.95, 2.59], "O73": [10.3, 7.69, 5.16], "O74": [7.84, -1.38, 4.37], "O75": [8.83, 7.29, 0.8], "O76": [4.69, 13.44, 13.09], "O77": [9.98, 12.03, 7.99], "O78": [1.44, 8.76, 0.42], "O79": [9.42, 1.2, 13.67], "O80": [9.31, 9.51, 7.31], "O81": [12.42, 10.51, 11.88], "W82": [10.42, 0.08, 0.76], "W83": [8.84, 8.55, 5.81], "W84": [10.17, 8.3, 1.12], "W85": [11.03, 10.37, 7.79], "W86": [3.24, 5.53, 4.47], "W87": [8.04, 2.96, 0.77], "W88": [10.68, 10.76, 11.52], "W89": [5.53, 9.05, 2.37], "W90": [1.42, 12.69, 8.39], "W91": [2.29, 7.68, 1.8], "W92": [10.35, 13.43, 9.11], "W93": [3.25, 9.88, 10.64], "W94": [4.38, 12.97, 6.67], "W95": [8.23, 11.22, 3.16], "W96": [5.67, 1.24, 1.8], "W97": [0.79, 9.82, 12.6], "W98": [4.19, 11.71, 12.94], "W99": [12.21, 4.47, 5.7], "W100": [10.27, 2.46, 3.47], "W101": [3.35, 1.84, 4.35], "W102": [12.07, 7.75, 4.24], "W103": [3.25, 11.8, 3.35], "W104": [0.23, 1.73, 6.3], "W105": [11.56, 11.19, 2.84], "W106": [6.52, 5.95, 2.47], "W107": [3.18, 10.04, 7.29], "W108": [0.15, 7.91, 7.59]}}, "gap_in_hse06_ev": 3.77, "gap_in_r2scan_ev": 2.73, "levels": [{"charges": "+2/+1", "above_valence_edge_in_hse06_ev": 1.74, "below_conduction_edge_in_hse06_ev": 2.02, "above_valence_edge_in_r2scan_ev": 0.88}, {"charges": "+1/0", "above_valence_edge_in_hse06_ev": 0.84, "below_conduction_edge_in_hse06_ev": 2.92, "above_valence_edge_in_r2scan_ev": 0.13}, {"charges": "+2/0", "above_valence_edge_in_hse06_ev": 1.29, "below_conduction_edge_in_hse06_ev": 2.47, "above_valence_edge_in_r2scan_ev": 0.5}], "vertical_levels": [{"from_charge": "+1", "to_charge": "0", "above_valence_edge_in_hse06_ev": 2.69, "below_conduction_edge_in_hse06_ev": 1.08}], "u_by_charge_in_hse06_ev": {"+1": -0.9}, "states_in_hse06": [{"charge": "+2", "unpaired_electrons": 0, "carriers": "bound", "lowest_of_the_charges_tried_at_fermi_levels": "below 1.29 eV", "correction_included_in_hse06_ev": 0.04, "new_bonds_between_anions": ["O47–O80 at 1.41 Å"], "trapped_pairs": [{"what": "two holes, in a new bond", "mainly_on": [{"atom": "O47", "bonds": "O at 1.42, W at 1.89 Å"}, {"atom": "O80", "bonds": "O at 1.42, W at 1.88 Å"}]}], "other_minima": [{"uncorrected_energy_over_this_in_hse06_ev": 0.51, "unpaired_electrons": 0}], "unpaired_electrons_tried_in_either_method": [0], "starts": {"HSE06": 2, "r²SCAN": 13}, "largest_force_ev_per_angstrom": 0.032, "relaxed_positions_of_atoms_that_moved_over_0.15_angstrom": {"O1": [1.67, 5.16, 4.85], "O2": [4.61, 10.65, 2.82], "O5": [0.19, 6.28, 6.76], "O7": [2.84, 13.54, 7.72], "O8": [0.93, 8.26, 2.89], "O10": [9.72, 12.08, 12.51], "O13": [5.02, 11.31, 0.09], "O14": [7.37, 4.69, 1.9], "O15": [9.51, 3.31, 2.5], "O18": [1.06, 0.29, 6.59], "O19": [3.86, 3.71, 4.55], "O20": [4.98, 13.31, 2.35], "O22": [4.03, 9.11, 11.55], "O23": [8.04, 6.8, 3.9], "O25": [4.07, 11.76, 10.89], "O26": [11.66, 0.84, 7.91], "O27": [2.08, 10.92, 3.71], "O28": [2.02, 11.28, 6.45], "O30": [6.59, 2.42, 0.31], "O31": [-1.24, 8.85, 7.98], "O33": [1.09, 0.16, 9.3], "O35": [11.18, 7.42, 2.43], "O36": [5.59, 8.46, 3.96], "O37": [4.5, 11.41, 7.39], "O38": [1.63, 2.13, 4.8], "O39": [4.21, 2.26, 2.53], "O40": [9.94, 9.4, 12.4], "O42": [1.91, 11.32, 9.01], "O44": [8.83, 3.95, -0.25], "O46": [8.3, 9.42, 4.47], "O47": [7.4, 7.03, 6.27], "O48": [9.99, 9.32, 6.56], "O50": [3.77, 9.52, 8.96], "O52": [2.83, 12.03, 1.38], "O53": [11.18, -0.96, 10.35], "O54": [11.82, 0.73, 5.18], "O55": [2.05, 6.27, 0.95], "O56": [5.39, 5.62, 3.69], "O57": [4.23, 12.38, 4.84], "O58": [10.19, 9.95, 9.77], "O59": [10.75, 4.63, 6.35], "O61": [3.84, 6.16, 6.12], "O63": [8.4, 13.82, 9.0], "O64": [3.11, 6.88, 3.36], "O65": [6.25, 7.37, 1.65], "O66": [2.26, 11.16, 12.29], "O67": [12.33, 5.83, 4.49], "O68": [-0.52, 11.44, 7.5], "O70": [9.32, 1.94, 4.93], "O71": [13.18, 6.43, 9.73], "O72": [7.01, 2.11, 2.68], "O73": [10.37, 7.36, 4.98], "O74": [7.87, -1.57, 4.38], "O75": [8.97, 7.22, 0.86], "O76": [4.57, 13.81, 13.02], "O77": [9.68, 11.57, 7.79], "O79": [9.48, 1.25, 13.81], "O80": [8.04, 7.93, 7.15], "O81": [12.21, 10.65, 11.88], "W83": [8.75, 8.03, 5.41], "W85": [10.78, 9.93, 8.02], "W86": [3.38, 5.51, 4.64], "W87": [8.19, 3.04, 1.01], "W90": [1.22, 12.63, 7.99], "W92": [9.9, 13.12, 8.7], "W93": [3.13, 10.13, 10.57], "W94": [4.28, 13.03, 6.57], "W96": [5.64, 1.47, 1.78], "W98": [4.08, 12.1, 12.77], "W100": [10.42, 2.32, 3.71], "W103": [3.29, 11.96, 3.2], "W104": [0.06, 1.71, 6.07], "W106": [6.81, 6.12, 2.8], "W108": [0.23, 7.74, 7.82]}}, {"charge": "+1", "unpaired_electrons": 1, "carriers": "bound", "correction_included_in_hse06_ev": 0.01, "atoms_with_most_spin": [{"atom": "O74", "spin": 0.89, "bonds": "W at 1.85 Å"}, {"atom": "O60", "spin": 0.16, "bonds": "W at 1.73, W at 2.35 Å"}, {"atom": "W95", "spin": -0.1, "bonds": "O at 1.73, O at 1.85, O at 1.87, O at 1.93, O at 2.06, O at 2.07 Å"}], "other_minima": [{"uncorrected_energy_over_this_in_hse06_ev": 0.07, "unpaired_electrons": 1}, {"uncorrected_energy_over_this_in_hse06_ev": 0.21, "unpaired_electrons": 1}, {"uncorrected_energy_over_this_in_hse06_ev": 0.28, "unpaired_electrons": 1}], "unpaired_electrons_tried_in_either_method": [1], "starts": {"HSE06": 6, "r²SCAN": 9}, "largest_force_ev_per_angstrom": 0.042, "relaxed_positions_of_atoms_that_moved_over_0.15_angstrom": {"O9": [7.14, 9.86, 2.17], "O46": [8.12, 9.78, 4.68], "O67": [11.87, 5.88, 4.55], "O73": [10.23, 7.85, 5.08], "O75": [8.92, 7.23, 0.64], "W95": [8.39, 11.02, 3.06]}}, {"charge": "0", "unpaired_electrons": 0, "lowest_of_the_charges_tried_at_fermi_levels": "above 1.29 eV", "unpaired_electrons_tried_in_either_method": [0], "starts": {"HSE06": 2, "r²SCAN": 4}, "largest_force_ev_per_angstrom": 0.016, "relaxed_positions_of_atoms_that_moved_over_0.15_angstrom": {"O13": [5.08, 10.99, 0.35]}}]}